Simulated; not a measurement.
{"formula": "Ag2GaBSe4", "space_group": "I-4", "property": "surface energy and band edges", "of": {"face": "(1 1 0)", "terminations": ["Se, with AgGa at 0.35 Å beneath it as cut", "Se, with AgB at 0.12 Å beneath it as cut"]}, "method": {"name": "r²SCAN on a slab, with HSE06 for the band edges that are marked so", "program": "dft", "known_error": "In our tests on ten faces, ionisation energies were on average 0.4 eV off in HSE06 and 0.8 in r²SCAN, and up to 1.1 and 1.7 too low (MgO), and seven faces' affinities 0.3 and 0.4 eV off on average, and up to 0.9 and 1.2; the surface energy is untested."}, "notes": ["The cut breaks 4.7 Ag–Se (2.62 to 2.70 Å), 2.4 B–Se (2.08 Å) and 2.4 Ga–Se (2.43 Å) bonds per nm², for the two new faces together.", "The slab's two sides differ, so its energy and stress are their means, and any pair of numbers is in the order of the terminations.", "The slab is bare and stoichiometric. A learned potential (PET-OMat) chose its cut and starting positions, from which r²SCAN relaxed it, with its middle held. A reconstruction may have been missed.", "The remaining notes are on the crystal's structure and ground state.", "r²SCAN puts Cu's and Ag's filled d levels too high, so such a compound's gap is typically 0.6 to 1.1 eV too narrow, and can close."], "values": {"mean_surface_energy_J_per_m2": 0.29, "ionisation_energy_eV": [5.56, 5.66], "electron_affinity_eV": [4.22, 4.33], "ionisation_energy_hse06_eV": [5.94, 6.05], "electron_affinity_hse06_eV": [4.0, 4.11], "mean_tensile_surface_stress_averaged_over_directions_N_per_m": 0.9, "outer_atoms_move_out_from_slab_middle_A": [{"Se": 0.35}, {"Se": 0.39}]}, "structure": {"cell": {"a": 5.883, "c": 10.154}, "sites": [["Ag", "2a", 0, 0, 0], ["Ag", "2c", 0, 0.5, 0.25], ["Ga", "2b", 0, 0, 0.5], ["B", "2d", 0, 0.5, 0.75], ["Se", "8g", 0.1935, 0.2786, 0.6366]], "relaxed_in": "r²SCAN", "starting_structure": "a calculated one from the Alexandria database", "slab": {"atoms": 40, "thickness_A": 20.8, "surface_cell": {"a": 6.56, "b": 6.56, "gamma": 101.3}}}, "ground_state": {"method": "r²SCAN", "program": "dft", "energy_above_hull_meV_per_atom": 29, "magnetic_order": "none"}, "run_times": {"this_property": ["The learned potential PET-OMat, first guess at the structure, which DFT may not use (8 atoms): 9 s on 4 vCPUs (AMD EPYC).", "The learned potential PET-OMat, screening and relaxations of candidate slabs, 3 runs (at most 128 atoms): from 83 s (1 face) to 5.7 min (14 faces) on 16 vCPUs (AMD EPYC), summing to 9.2 min.", "r²SCAN single point, 15 runs: from 23 s (48 atoms, 3 k-points, cell with vacuum) to 12 min (144 atoms, 20 k-points, cell with vacuum) on 16 vCPUs, summing to 28 min.", "r²SCAN single point, 8 runs: from 15 s (8 atoms, 96 k-points) to 45 s (16 atoms, 52 k-points) on 4 vCPUs, summing to 3.7 min.", "r²SCAN relaxation in a fixed cell, 7 runs (cell with vacuum): from 16 s (24 atoms, 9 k-points, 5 steps) to 2.5 min (72 atoms, 6 k-points, 6 steps) on 16 vCPUs (AMD EPYC), summing to 5.5 min.", "r²SCAN relaxation in a fixed cell (48 atoms, 6 k-points, cell with vacuum, 6 steps): 6 s on one H100 GPU.", "r²SCAN single point with band energies, 4 runs (cell with vacuum): from 60 s (32 atoms, 16 k-points, bands at 29 k-points) to 4.1 min (72 atoms, 8 k-points, bands at 22 k-points) on 16 vCPUs (AMD EPYC), summing to 8.0 min.", "r²SCAN single point with band energies, 2 runs (8 atoms, bands at 1 k-point): 8 s (4×4×4 k-mesh) and 9 s (5×5×5 k-mesh) on 4 vCPUs (AMD EPYC).", "HSE06 single point with band energies (8 atoms, 5×5×5 k-mesh, bands at 1 k-point): 50 s on 16 vCPUs (AMD EPYC).", "HSE06 single point, 4 runs (cell with vacuum): from 5.6 min (24 atoms, 6 k-points) to 24 min (48 atoms, 3 k-points) on 16 vCPUs (AMD EPYC), summing to 44 min.", "Together these used 26 vCPU-hours and 6 s of an H100.", "These runs were for 5 cuts of its faces together."]}}